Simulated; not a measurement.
{"formula": "Cu3GeS4", "space_group": "I-42m", "property": "electric field gradients and quadrupole couplings", "method": {"name": "r²SCAN", "program": "dft", "known_error": "In our tests on 74 crystals, 83 quadrupole couplings of various elements lay typically 10% from the measured ones, and within 25% four times in five, though small ones can be far off."}, "notes": ["The gradients are for atoms at rest. Vzz is the tensor's principal value of largest size. A coupling is the size of eQVzz/h, for the isotope's tabulated quadrupole moment Q (Stone, IAEA, INDC(NDS)-0833, 2021). A site's number counts its element's sites in the structure's order."], "caution": "Some of these results are doubtful; see the notes after them.", "structure": {"cell": {"a": 5.23, "c": 10.506}, "sites": [["Cu", "2a", 0, 0, 0], ["Cu", "4d", 0, 0.5, 0.25], ["Ge", "2b", 0, 0, 0.5], ["S", "8i", 0.2482, 0.2482, 0.3747]], "relaxed_in": "r²SCAN", "starting_structure": "a calculated one from the Alexandria database"}, "values": {"sites": {"Cu1": {"Vzz_1e21_V_per_m2": 1.4, "asymmetry": 0.0, "Vzz_axis": "along c", "isotope": "63Cu", "quadrupole_coupling_size_MHz": 7.46, "highest_NQR_line_MHz": 3.73}, "Cu2": {"Vzz_1e21_V_per_m2": -0.79, "asymmetry": 0.0, "Vzz_axis": "along c", "isotope": "63Cu", "quadrupole_coupling_size_MHz": 4.2, "highest_NQR_line_MHz": 2.1}, "Ge": {"Vzz_1e21_V_per_m2": -0.06, "asymmetry": 0.0, "isotope": "73Ge", "quadrupole_coupling_size_MHz": 0.268, "highest_NQR_line_MHz": 0.045}, "S": {"Vzz_1e21_V_per_m2": 12.3, "asymmetry": 0.02, "isotope": "33S", "quadrupole_coupling_size_MHz": 20.7, "highest_NQR_line_MHz": 10.3}}}, "ground_state": {"method": "r²SCAN", "program": "dft", "energy_above_hull_meV_per_atom": 0, "magnetic_order": "none"}, "notes_on_the_results": {"notes": ["By Löwdin's projections, Cu1's d orbitals hold 9.71 electrons, and dxy + dx²−y² − (dxz + dyz)/2 − dz² is −0.01, with z along the axis of Vzz; Cu2's d orbitals hold 9.70 electrons, and dxy + dx²−y² − (dxz + dyz)/2 − dz² is 0.00, with z along the axis of Vzz. These counts move charge from anions to cations, so they compare only between sites with like neighbours, and to about 0.03 electron. A positive imbalance makes Vzz more positive, but uneven p orbitals, which aren't counted, often outweigh it.", "At Ge and S, a coarser mesh of k-points may change the gradient by up to a quarter, or by 0.04 × 10²¹ V/m² where it is small."]}, "run_times": {"this_property": ["r²SCAN single point with electric field gradients (8 atoms, 3,200 k-points): 22 s on 16 vCPUs (AMD EPYC).", "r²SCAN single point with electric field gradients (8 atoms, 1,600 k-points): 36 s on 4 vCPUs (AMD EPYC).", "r²SCAN single point (8 atoms, 600 k-points): 20 s on 4 vCPUs (AMD EPYC).", "Together these used 9.6 vCPU-minutes."]}}